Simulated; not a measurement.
{"formula": "Pb3P6O6N8", "space_group": "P-3", "property": "electric field gradients and quadrupole couplings", "method": {"name": "r²SCAN", "program": "dft", "known_error": "In our tests on 74 crystals, 83 quadrupole couplings of various elements lay typically 10% from the measured ones, and within 25% four times in five, though small ones can be far off."}, "notes": ["The gradients are for atoms at rest. Vzz is the tensor's principal value of largest size. A coupling is the size of eQVzz/h, for the isotope's tabulated quadrupole moment Q (Stone, IAEA, INDC(NDS)-0833, 2021). A site's number counts its element's sites in the structure's order.", "Spin–orbit coupling is left out, which can move the gradients at and beside Pb. In our tests it moved some heavy elements' by next to nothing, and Bi's in Bi₂Se₃ by over half.", "We haven't compared a gradient at Pb1 and Pb2 with measurement, so the known error doesn't cover it.", "The remaining notes are on the crystal's structure and ground state.", "The gap in r²SCAN is typically 20 to 30% too narrow, by our tests.", "With spin–orbit coupling a gap in r²SCAN is usually too narrow, so it needn't be nearer the real one than the gap without."], "structure": {"cell": {"a": 7.348, "c": 6.094}, "sites": [["Pb", "1a", 0, 0, 0], ["Pb", "2d", "1/3", "2/3", 0.1154], ["P", "6g", 0.1779, 0.399, 0.6091], ["O", "6g", 0.0777, 0.365, 0.8368], ["N", "2d", "1/3", "2/3", 0.58], ["N", "6g", 0.0271, 0.3313, 0.398]], "relaxed_in": "r²SCAN", "starting_structure": "a guess, made by putting other elements into another crystal's structure, and relaxing or resizing it with learned potentials"}, "values": {"sites": {"Pb1": {"Vzz_1e21_V_per_m2": 14.1, "asymmetry": 0.0}, "Pb2": {"Vzz_1e21_V_per_m2": -5.53, "asymmetry": 0.0}, "P": {"Vzz_1e21_V_per_m2": 4.39, "asymmetry": 0.22}, "O": {"Vzz_1e21_V_per_m2": 7.87, "asymmetry": 0.23, "isotope": "17O", "quadrupole_coupling_size_MHz": 4.87, "highest_NQR_line_MHz": 1.45}, "N1": {"Vzz_1e21_V_per_m2": -6.81, "asymmetry": 0.0, "Vzz_axis": "along c", "isotope": "14N", "quadrupole_coupling_size_MHz": 3.37, "highest_NQR_line_MHz": 2.52}, "N2": {"Vzz_1e21_V_per_m2": 5.43, "asymmetry": 0.53, "Vzz_axis": "at 28° to its shortest bond (to P)", "isotope": "14N", "quadrupole_coupling_size_MHz": 2.68, "highest_NQR_line_MHz": 2.37}}}, "ground_state": {"method": "r²SCAN", "program": "dft", "energy_above_hull_meV_per_atom": 0, "magnetic_order": "none"}, "notes_on_the_results": {"notes": ["By Löwdin's projections, N1's p orbital along the axis of Vzz holds 1.71 electrons, and the two across it 1.38 each on average; N2's p orbital along the axis of Vzz holds 1.31 electrons, and the two across it 1.62 each on average. These counts move charge from anions to cations, so they compare only between sites with like neighbours, and to about 0.03 electron. In our tests such counts followed large changes of a gradient, but not always those of about 10%."]}, "run_times": {"this_property": ["r²SCAN single point with electric field gradients (23 atoms, 150 k-points): 8 s on 16 vCPUs (Intel Xeon).", "r²SCAN single point (23 atoms, 150 k-points): 7 s on 16 vCPUs (AMD EPYC).", "Together these used 4.0 vCPU-minutes."]}}